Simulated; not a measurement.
{"formula": "MgRuSn", "space_group": "Fdd2", "property": "electric field gradients and quadrupole couplings", "method": {"name": "r²SCAN", "program": "dft", "known_error": "In our tests on 74 crystals, 83 quadrupole couplings of various elements lay typically 10% from the measured ones, and within 25% four times in five, though small ones can be far off."}, "notes": ["The gradients are for atoms at rest. Vzz is the tensor's principal value of largest size. A coupling is the size of eQVzz/h, for the isotope's tabulated quadrupole moment Q (Stone, IAEA, INDC(NDS)-0833, 2021).", "Spin–orbit coupling is left out, which can move the gradients at and beside Sn. In our tests it moved some heavy elements' by next to nothing, and Bi's in Bi₂Se₃ by over half."], "caution": "Some of these results are doubtful; see the notes after them.", "structure": {"cell": {"a": 5.022, "b": 9.463, "c": 8.58}, "sites": [["Mg", "8a", 0, 0, 0], ["Ru", "8a", 0, 0, 0.3232], ["Sn", "8a", 0, 0, 0.655]], "relaxed_in": "r²SCAN", "starting_structure": "a calculated one from the Alexandria database"}, "values": {"sites": {"Mg": {"Vzz_1e21_V_per_m2": -1.48, "asymmetry": 0.54, "Vzz_axis": "at 18° to its shortest bond (to Ru)", "isotope": "25Mg", "quadrupole_coupling_size_MHz": 7.12, "highest_NQR_line_MHz": 2.03}, "Ru": {"Vzz_1e21_V_per_m2": -4.76, "asymmetry": 0.88, "isotope": "101Ru", "quadrupole_coupling_size_MHz": 53.0, "highest_NQR_line_MHz": 14.3}, "Sn": {"Vzz_1e21_V_per_m2": -8.33, "asymmetry": 0.31}}}, "ground_state": {"method": "r²SCAN", "program": "dft", "energy_above_hull_meV_per_atom": 41, "magnetic_order": "none"}, "notes_on_the_results": {"notes": ["At Ru and Sn, a coarser mesh of k-points may change the gradient by up to a quarter, or by 0.04 × 10²¹ V/m² where it is small.", "Where the asymmetry is near 1, Vzz's sign and axis say little.", "The remaining notes are on the crystal's structure and ground state.", "The crystal lies 41 meV per atom above another structure of this formula, one from OQMD in space group P4/nmm.", "The ground state's bands, in r²SCAN, touch or overlap only slightly, and that functional can close a real gap."]}, "run_times": {"this_property": ["r²SCAN single point with electric field gradients, 2 runs (6 atoms): 14 s (2,000 k-points) and 43 s (4,000 k-points) on 16 vCPUs."]}}